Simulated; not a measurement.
{"material": "Ca₅Ge₃ on c-BN(001)", "family": "contacts to nitride semiconductors", "design": {"semiconductor": "c-BN", "face": "(001)", "contact": "Ca5Ge3"}, "name": "Ca₅Ge₃ on c-BN(001)", "semiconductor": "c-BN", "semiconductor_face": "(001)", "contact": "Ca5Ge3", "contact_structure": "relaxed from COD 1525750", "contact_space_group": "I4/mcm", "spin": "none, so any magnetic order is left out", "terminating_element": null, "segregated_element": null, "method": "Periodic cells of alternating semiconductor and contact, each with two interfaces and its own orientation of the contact, which takes the strain. The learned potential PET-MAD chose each cell's endings and arrangement. Our DFT code then relaxed all but the semiconductor's middle in r²SCAN (PAW, 480 eV). A barrier joins r²SCAN's Fermi level to the bulk's HSE06 band edges through the electrostatic potential in that middle, with spin–orbit coupling in the valence edge. It and the interface energy are means of the cell's two interfaces. The interface energy is against the bulk semiconductor and the strained contact, whose strain energy is the learned potential's, at the chemical potentials given, and against the pure element for any added atoms. A relaxation has settled once its forces are under 0.12 eV/Å and the next step promises under 0.03 eV, or once they are under 0.35 eV/Å and two steps have gained under 0.03 eV.", "check_against_measurements": {"summary": "This method failed its comparison with measurements on such contacts. Against published electron barriers of 13 contacts on GaN and AlN, it was 1.16 eV off (root mean square), though studies of n-type and p-type layers differ by more than that among themselves. Within one study, the difference between two contacts was 1.00 eV off, which is worse than the 0.42 eV of predicting none. AlGaN₂, BN, most compounds and interface energies are unchecked. That comparison came before the search was made to favour stoichiometric faces, and a rerun of most of its cases was still worse than predicting none. The calculated gaps of GaN and AlN are 3.15 and 5.61 eV, against a measured 3.43 (Liu et al., MRS Proceedings) and 6.02 (Physical Review B 82, 075208, 2010). So these values are this method's, and aren't known to be a real contact's.", "properties": {}}, "notes": ["with one cell, the barrier is that of the arrangement found, and another search could give a different one", "every interface is clean and at 0 K; the search lets the outer 3 to 4 Å of each crystal mix, which for a reactive metal can take up most or all of the contact, as that may be only 11 Å thick", "the search is short and can miss the lowest arrangement, and the barriers have no image lowering or band bending", "the k-mesh is shifted to leave out the zone's centre, so states at a band's very edge aren't sampled; a negative barrier means that the Fermi level lies in the band, and its size is rough", "VASP supplied the band edges' small steps from the k-mesh to the true extrema, and the spin–orbit shift"], "electron_barrier_eV": 3.48, "hole_barrier_eV": 2.3, "hse06_band_gap_eV": 5.78, "interface_energy_J_per_m2": 2.69, "values_are": "means over the cells", "cells_without_a_result": 0, "barrier_standard_error_eV": 0.27, "barrier_standard_error_is": "from the 0.27 eV by which such a contact's cells usually scatter", "chemical_potentials_against_the_elements_eV": {"B": -1.32, "N": -1.32, "Ca": -0.58, "Ge": -0.97}, "cells": [{"contact_face": "(001)", "contact_strains_percent": [-6.1, -6.1], "area_angstrom2": 52.2, "formula": "B72Ca18Ge8N76", "electron_barrier_eV": 3.48, "hole_barrier_eV": 2.3, "interface_energy_J_per_m2": 2.69, "k_mesh": [4, 4, 1], "largest_force_eV_per_angstrom": 0.348, "relaxation_settled": true, "thickest_mixed_layer_angstrom": 0.0, "contact_atoms": 26, "contact_atoms_over_3.6_angstrom_from_the_semiconductors": 18, "structure_from_the_learned_potential": {"lattice_angstrom": [[5.11, 5.11, 0.0], [-5.11, 5.11, 0.0], [-1.587, -1.606, 31.015]], "species": ["Ge", "Ge", "Ca", "Ca", "Ca", "Ca", "N", "N", "N", "N", "N", "N", "B", "B", "B", "B", "B", "B", "B", "B", "N", "N", "N", "N", "N", "N", "N", "N", "B", "B", "B", "B", "B", "B", "B", "B", "N", "N", "N", "N", "N", "N", "N", "N", "B", "B", "B", "B", "B", "B", "B", "B", "N", "N", "N", "N", "N", "N", "N", "N", "B", "B", "B", "B", "B", "B", "B", "B", "N", "N", "N", "N", "N", "N", "N", "N", "B", "B", "B", "B", "B", "B", "B", "B", "N", "N", "N", "N", "N", "N", "N", "N", "B", "B", "B", "B", "B", "B", "B", "B", "N", "N", "N", "N", "N", "N", "N", "N", "B", "B", "B", "B", "B", "B", "B", "B", "N", "N", "N", "N", "N", "N", "N", "N", "B", "B", "B", "B", "B", "B", "B", "B", "N", "N", "N", "N", "N", "N", "N", "N", "B", "B", "B", "B", "B", "B", "B", "B", "N", "N", "N", "N", "N", "N", "Ca", "Ca", "Ca", "Ca", "Ge", "Ge", "Ca", "Ca", "Ca", "Ca", "Ge", "Ge", "Ge", "Ge", "Ca", "Ca", "Ca", "Ca", "Ca", "Ca"], "cartesian_positions_angstrom": [[2.545, 6.387, -11.835], [-2.57, 6.392, -11.76], [2.416, 3.845, -9.67], [-2.432, 3.816, -9.669], [0.1, 6.41, -9.652], [-0.112, 1.253, -9.65], [1.269, 5.109, -8.157], [-1.266, 2.568, -8.153], [1.238, 7.838, -8.143], [3.872, 4.923, -8.143], [1.303, 2.398, -8.126], [-1.301, 5.254, -8.133], [2.523, 5.103, -7.353], [-2.523, 2.552, -7.35], [0.028, 5.105, -7.339], [-0.026, 2.562, -7.332], [-2.236, 5.151, -7.089], [2.243, 2.507, -7.088], [4.794, 5.056, -7.089], [0.321, 7.719, -7.08], [2.56, 6.379, -6.352], [0.002, 3.838, -6.33], [2.543, 3.79, -6.323], [0.02, 6.432, -6.323], [-0.009, 1.227, -6.326], [-2.542, 3.87, -6.325], [-2.552, 6.383, -6.285], [0.005, 8.947, -6.277], [1.251, 3.844, -5.416], [3.806, 6.387, -5.425], [1.316, 6.384, -5.421], [-1.248, 3.825, -5.42], [-3.792, 3.86, -5.388], [-1.237, 6.411, -5.392], [3.801, 3.808, -5.389], [1.248, 1.252, -5.394], [1.283, 5.114, -4.511], [-1.276, 2.55, -4.52], [1.301, 7.676, -4.514], [1.264, 2.547, -4.514], [-1.254, 5.114, -4.51], [3.811, 5.104, -4.507], [-1.276, 7.662, -4.494], [-3.83, 5.112, -4.493], [5.101, 5.108, -3.604], [-0.006, 2.557, -3.611], [-2.544, 2.55, -3.612], [-2.54, 5.115, -3.603], [2.548, 2.551, -3.602], [2.549, 5.115, -3.605], [0.014, 5.11, -3.607], [0.017, 7.666, -3.607], [0.0, 1.278, -2.71], [0.0, 3.832, -2.71], [-2.555, 3.832, -2.71], [-2.555, 6.387, -2.71], [2.555, 3.832, -2.71], [2.555, 6.387, -2.71], [0.0, 6.387, -2.71], [0.0, 8.942, -2.71], [-3.832, 3.832, -1.807], [1.278, 1.278, -1.807], [3.832, 6.387, -1.807], [-1.278, 3.832, -1.807], [-1.278, 6.387, -1.807], [3.832, 3.832, -1.807], [1.278, 3.832, -1.807], [1.278, 6.387, -1.807], [-3.832, 5.11, -0.903], [1.278, 2.555, -0.903], [-1.278, 2.555, -0.903], [-1.278, 5.11, -0.903], [-1.278, 7.665, -0.903], [3.832, 5.11, -0.903], [1.278, 5.11, -0.903], [1.278, 7.665, -0.903], [-2.555, 2.555, 0.0], [-2.555, 5.11, 0.0], [5.11, 5.11, 0.0], [0.0, 2.555, 0.0], [0.0, 5.11, 0.0], [0.0, 7.665, 0.0], [2.555, 2.555, 0.0], [2.555, 5.11, 0.0], [-2.555, 3.832, 0.903], [-2.555, 6.387, 0.903], [0.0, 1.278, 0.903], [0.0, 3.832, 0.903], [0.0, 6.387, 0.903], [0.0, 8.942, 0.903], [2.555, 3.832, 0.903], [2.555, 6.387, 0.903], [3.832, 6.387, 1.807], [-1.278, 3.832, 1.807], [-3.832, 3.832, 1.807], [1.278, 1.278, 1.807], [1.278, 3.832, 1.807], [1.278, 6.387, 1.807], [-1.278, 6.387, 1.807], [3.832, 3.832, 1.807], [-1.278, 2.555, 2.71], [-1.278, 5.11, 2.71], [-3.832, 5.11, 2.71], [1.278, 2.555, 2.71], [1.278, 5.11, 2.71], [1.278, 7.665, 2.71], [-1.278, 7.665, 2.71], [3.832, 5.11, 2.71], [5.109, 5.105, 3.601], [0.003, 2.57, 3.604], [2.554, 7.678, 3.607], [-2.549, 5.096, 3.605], [2.554, 2.547, 3.597], [2.557, 5.121, 3.6], [-0.004, 5.123, 3.611], [0.002, 7.658, 3.611], [2.555, 3.831, 4.492], [-0.003, 1.282, 4.493], [2.561, 6.408, 4.508], [-2.566, 6.367, 4.504], [-0.001, 6.39, 4.524], [-0.005, 8.929, 4.516], [0.01, 3.856, 4.523], [-2.556, 3.831, 4.523], [-1.25, 1.322, 5.384], [-1.304, 8.909, 5.385], [-3.859, 6.352, 5.384], [1.31, 3.867, 5.395], [1.271, 6.436, 5.427], [-1.277, 6.348, 5.427], [1.286, 8.906, 5.431], [-1.285, 3.876, 5.432], [3.836, 5.117, 6.263], [1.284, 2.551, 6.275], [1.335, 5.136, 6.33], [-3.88, 5.096, 6.332], [-1.324, 7.649, 6.339], [-1.233, 2.576, 6.346], [1.274, 7.67, 6.354], [-1.286, 5.114, 6.354], [2.619, 5.447, 7.073], [-0.056, 9.886, 7.069], [0.059, 2.893, 7.088], [-2.605, 7.331, 7.097], [0.051, 5.158, 7.346], [-0.06, 7.637, 7.357], [-2.501, 2.591, 7.361], [-2.606, 5.06, 7.356], [-0.224, 9.021, 8.168], [0.236, 3.786, 8.162], [2.778, 6.314, 8.181], [-2.559, 3.825, 8.18], [-0.007, 6.394, 8.172], [-2.781, 6.438, 8.171], [0.241, 1.068, 9.358], [2.371, 4.126, 9.363], [1.25, 7.676, 9.652], [-1.28, 5.098, 9.654], [-4.124, 4.752, 11.905], [0.922, 4.814, 11.904], [-1.599, 4.038, 13.245], [0.206, 7.332, 13.247], [3.509, 5.518, 13.135], [1.686, 2.236, 13.13], [-0.396, 2.224, 15.491], [-1.606, 6.132, 15.513], [-1.605, 8.539, 15.493], [2.306, 7.332, 15.513], [-4.162, 4.789, 15.409], [0.963, 4.778, 15.441], [1.662, 2.216, 17.762], [0.244, 7.345, 17.767], [-1.604, 4.076, 17.76], [3.514, 5.485, 17.758]]}, "structure_relaxed_in_r2scan": {"lattice_angstrom": [[5.11, 5.11, 0.0], [-5.11, 5.11, 0.0], [-1.588, -1.585, 31.075]], "species": ["Ge", "Ge", "Ca", "Ca", "Ca", "Ca", "N", "N", "N", "N", "N", "N", "B", "B", "B", "B", "B", "B", "B", "B", "N", "N", "N", "N", "N", "N", "N", "N", "B", "B", "B", "B", "B", "B", "B", "B", "N", "N", "N", "N", "N", "N", "N", "N", "B", "B", "B", "B", "B", "B", "B", "B", "N", "N", "N", "N", "N", "N", "N", "N", "B", "B", "B", "B", "B", "B", "B", "B", "N", "N", "N", "N", "N", "N", "N", "N", "B", "B", "B", "B", "B", "B", "B", "B", "N", "N", "N", "N", "N", "N", "N", "N", "B", "B", "B", "B", "B", "B", "B", "B", "N", "N", "N", "N", "N", "N", "N", "N", "B", "B", "B", "B", "B", "B", "B", "B", "N", "N", "N", "N", "N", "N", "N", "N", "B", "B", "B", "B", "B", "B", "B", "B", "N", "N", "N", "N", "N", "N", "N", "N", "B", "B", "B", "B", "B", "B", "B", "B", "N", "N", "N", "N", "N", "N", "Ca", "Ca", "Ca", "Ca", "Ge", "Ge", "Ca", "Ca", "Ca", "Ca", "Ge", "Ge", "Ge", "Ge", "Ca", "Ca", "Ca", "Ca", "Ca", "Ca"], "cartesian_positions_angstrom": [[2.552, 6.388, -11.846], [-2.56, 6.39, -11.765], [2.403, 3.835, -9.676], [-2.405, 3.831, -9.677], [0.142, 6.414, -9.661], [-0.144, 1.249, -9.666], [1.27, 5.101, -8.162], [-1.272, 2.56, -8.169], [1.239, 7.851, -8.149], [3.872, 4.927, -8.148], [1.305, 2.392, -8.139], [-1.31, 5.273, -8.135], [2.517, 5.104, -7.34], [-2.515, 2.559, -7.346], [0.033, 5.109, -7.332], [-0.038, 2.553, -7.336], [-2.244, 5.158, -7.094], [2.239, 2.512, -7.098], [4.799, 5.054, -7.099], [0.312, 7.714, -7.102], [2.567, 6.39, -6.357], [-0.012, 3.829, -6.344], [2.537, 3.791, -6.329], [0.026, 6.431, -6.332], [-0.019, 1.232, -6.338], [-2.536, 3.87, -6.338], [-2.556, 6.393, -6.295], [0.003, 8.937, -6.296], [1.241, 3.826, -5.441], [3.809, 6.385, -5.434], [1.317, 6.39, -5.442], [-1.255, 3.829, -5.428], [-3.792, 3.856, -5.403], [-1.237, 6.418, -5.406], [3.798, 3.802, -5.401], [1.238, 1.252, -5.401], [1.278, 5.108, -4.537], [-1.279, 2.55, -4.518], [1.295, 7.67, -4.518], [1.265, 2.548, -4.514], [-1.257, 5.123, -4.52], [3.812, 5.098, -4.518], [-1.274, 7.662, -4.499], [-3.833, 5.108, -4.504], [5.098, 5.109, -3.611], [-0.002, 2.552, -3.616], [-2.553, 2.557, -3.614], [-2.544, 5.112, -3.612], [2.548, 2.552, -3.609], [2.546, 5.108, -3.619], [0.01, 5.113, -3.618], [0.014, 7.666, -3.607], [0.0, 1.278, -2.71], [0.0, 3.832, -2.71], [-2.555, 3.832, -2.71], [-2.555, 6.387, -2.71], [2.555, 3.832, -2.71], [2.555, 6.387, -2.71], [0.0, 6.387, -2.71], [0.0, 8.942, -2.71], [-3.832, 3.832, -1.807], [1.278, 1.278, -1.807], [3.832, 6.387, -1.807], [-1.278, 3.832, -1.807], [-1.278, 6.387, -1.807], [3.832, 3.832, -1.807], [1.278, 3.832, -1.807], [1.278, 6.387, -1.807], [-3.832, 5.11, -0.903], [1.278, 2.555, -0.903], [-1.278, 2.555, -0.903], [-1.278, 5.11, -0.903], [-1.278, 7.665, -0.903], [3.832, 5.11, -0.903], [1.278, 5.11, -0.903], [1.278, 7.665, -0.903], [-2.555, 2.555, 0.0], [-2.555, 5.11, 0.0], [5.11, 5.11, 0.0], [0.0, 2.555, 0.0], [0.0, 5.11, 0.0], [0.0, 7.665, 0.0], [2.555, 2.555, 0.0], [2.555, 5.11, 0.0], [-2.555, 3.832, 0.903], [-2.555, 6.387, 0.903], [0.0, 1.278, 0.903], [0.0, 3.832, 0.903], [0.0, 6.387, 0.903], [0.0, 8.942, 0.903], [2.555, 3.832, 0.903], [2.555, 6.387, 0.903], [3.832, 6.387, 1.807], [-1.278, 3.832, 1.807], [-3.832, 3.832, 1.807], [1.278, 1.278, 1.807], [1.278, 3.832, 1.807], [1.278, 6.387, 1.807], [-1.278, 6.387, 1.807], [3.832, 3.832, 1.807], [-1.278, 2.555, 2.71], [-1.278, 5.11, 2.71], [-3.832, 5.11, 2.71], [1.278, 2.555, 2.71], [1.278, 5.11, 2.71], [1.278, 7.665, 2.71], [-1.278, 7.665, 2.71], [3.832, 5.11, 2.71], [5.108, 5.097, 3.609], [0.002, 2.57, 3.608], [2.559, 7.666, 3.615], [-2.557, 5.098, 3.617], [2.552, 2.541, 3.61], [2.556, 5.119, 3.61], [0.002, 5.119, 3.616], [-0.004, 7.664, 3.615], [2.552, 3.829, 4.503], [0.002, 1.279, 4.496], [2.564, 6.405, 4.517], [-2.563, 6.363, 4.514], [-0.004, 6.392, 4.522], [-0.009, 8.923, 4.522], [0.006, 3.854, 4.514], [-2.552, 3.826, 4.526], [-1.246, 1.32, 5.394], [-1.31, 8.901, 5.398], [-3.859, 6.348, 5.398], [1.301, 3.867, 5.399], [1.273, 6.431, 5.435], [-1.28, 6.344, 5.44], [1.281, 8.905, 5.438], [-1.275, 3.872, 5.44], [3.838, 5.113, 6.273], [1.279, 2.55, 6.292], [1.327, 5.139, 6.334], [-3.886, 5.082, 6.34], [-1.324, 7.635, 6.343], [-1.229, 2.582, 6.343], [1.274, 7.668, 6.355], [-1.28, 5.108, 6.358], [2.618, 5.453, 7.072], [-0.061, 9.875, 7.08], [0.054, 2.885, 7.101], [-2.606, 7.33, 7.106], [0.056, 5.166, 7.352], [-0.069, 7.618, 7.355], [-2.49, 2.597, 7.355], [-2.616, 5.05, 7.352], [-0.24, 9.017, 8.175], [0.241, 3.777, 8.167], [2.794, 6.302, 8.185], [-2.553, 3.822, 8.183], [-0.01, 6.393, 8.186], [-2.798, 6.439, 8.176], [0.193, 1.089, 9.365], [2.383, 4.093, 9.366], [1.255, 7.676, 9.637], [-1.277, 5.094, 9.638], [-4.099, 4.79, 11.925], [0.948, 4.855, 11.917], [-1.576, 4.066, 13.257], [0.227, 7.362, 13.258], [3.531, 5.542, 13.15], [1.697, 2.276, 13.146], [-0.395, 2.256, 15.526], [-1.587, 6.173, 15.552], [-1.581, 8.556, 15.527], [2.33, 7.369, 15.549], [-4.146, 4.826, 15.389], [0.983, 4.805, 15.455], [1.671, 2.238, 17.812], [0.263, 7.372, 17.817], [-1.605, 4.103, 17.809], [3.532, 5.514, 17.802]]}}], "notes_on_the_results": {"known_limit": "This design's search didn't favour stoichiometric faces.", "notes": ["the chemical potentials given are in the middle of the range that the two crystals allow; the search could add or remove atoms at those, as if from a reservoir, and the interface energy includes what that gained; had the two crystals been their only source, with pure elements left over, the same cells would give about 3.9 J/m², or less if those elements reacted in turn"]}, "run_times": ["structure search with the learned potential PET-MAD (174 atoms): 1,279 s on 16 vCPUs (AMD EPYC).", "r²SCAN relaxation in our DFT code (174 atoms): 186 s on 16 vCPUs (Intel Xeon).", "r²SCAN single point in our DFT code (174 atoms): 472 s on 16 vCPUs (AMD EPYC)."]}